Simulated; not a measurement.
{"formula": "Ca3Al2Si3O12", "space_group": "Ia-3d", "property": "point defect", "of": {"defect": "N on O's site"}, "method": {"name": "r²SCAN supercell at one k-point, searched from several starting structures in PBEsol, relaxed in VASP, given its energies by single points in our DFT code, corrected for its size, and set against HSE06's band edges", "program": "VASP 6.6.1 for the supercells' structures, with our DFT code for their energies, our DFT code for the band edges and the permittivity, and pydefect 0.10.1 for the correction", "known_error": "Twenty-four acceptors' levels were 0.26 eV from measured ones on average, and mostly too deep; formation energies were 0.5 eV off for Schottky and Frenkel pairs, nearly all in halides, and a like calculation of neutral oxygen vacancies was 0.8 eV off. All those tests but the oxygen vacancies' had VASP's energies for the supercells, and not our DFT code's. The cells weren't relaxed again in our DFT code, which would usually change the energies only slightly. A capture's relaxation and emission peak are more sensitive to that."}, "notes": ["The remaining notes are on the crystal's structure and ground state.", "The gap in r²SCAN is typically 20 to 30% too narrow, by our tests."], "caution": "Some of these results are doubtful; see the notes after them.", "values": {"host_band_gap_eV": 7.07, "stable_charges": null, "transition_levels": [{"charges": "+2/+1", "above_valence_band_eV": null, "below_conduction_band_eV": null}, {"charges": "+1/0", "above_valence_band_eV": 1.7, "below_conduction_band_eV": 5.37}, {"charges": "0/-1", "above_valence_band_eV": 3.23, "below_conduction_band_eV": 3.84}], "formation_energy_with_fermi_level_at_valence_band_top_eV": {"+3": null, "+2": -0.45, "+1": null, "0": 2.39, "-1": 5.62}, "formation_energy_with_fermi_level_in_mid_gap_eV": 2.09, "growth_for_these_energies": {"favours_the_defect": "most", "chemical_potentials_from_elements_at_0_K_eV": {"N": -1.03, "O": -4.05}, "in_equilibrium_with": ["N₂ gas at 1000 K and 1 bar", "solid AlN from the Materials Project", "solid Ca₂SiO₄ from the Materials Project", "solid CaSi₂O₂N₂ from the Materials Project"]}, "unpaired_electrons": {"+2": 1, "+1": null, "0": 1, "-1": 0}, "capture_of_a_carrier": {"charge_before": 0, "captures": "electron", "zero_phonon_line_eV": 3.84, "relaxation_energy_eV": 1.28, "mean_phonon_energy_meV": 82, "huang_rhys_factor": null, "classical_barrier_to_nonradiative_capture_eV": null, "emission_peak_if_radiative_eV": 2.56, "emission_width_at_300_K_eV": 0.8}}, "structure": {"cell": {"a": 11.846}, "sites": [["Ca", "24c", 0.125, 0, 0.25], ["Al", "16a", 0, 0, 0], ["Si", "24d", 0.375, 0, 0.25], ["O", "96h", 0.0383, 0.0451, 0.6512]], "relaxed_in": "r²SCAN", "starting_structure": "a measured one from the Crystallography Open Database"}, "ground_state": {"method": "r²SCAN", "program": "our DFT code", "energy_above_hull_meV_per_atom": 0, "magnetic_order": "none"}, "notes_on_the_results": {"notes": ["Charges from +3 to −1 were calculated, in a supercell of 80 atoms whose images lie 10.3 Å apart. There, at one mean-value k-point, away from Γ, VASP relaxed 17 defect structures with PBEsol, and then, with r²SCAN, the best at each charge that the defect held. A relaxation stops, often at its first step in the second functional, once it is predicted to gain under 4 meV more in the first or 8 meV in the second, and that gain is counted. One that runs out of steps may have up to 50 meV left. The size correction (after Kumagai and Oba) uses a static permittivity of 8.6.", "Aligned by the mean electrostatic potential, HSE06's valence-band top lies 0.86 eV below r²SCAN's, and its conduction-band bottom 0.33 eV above r²SCAN's, whose gap is 5.87 eV with the supercell's settings. Unless it is said below, a deep level stays put while those edges move, so its depth changes by that edge's shift.", "The formation energies and levels are from single points in our DFT code with r²SCAN, at the same k-point, on the structures that VASP relaxed: the perfect cell's and the defect's at charges of +3, +2, +1, 0 and −1. The elements' energies are our DFT code's too, as the chemical potentials are. The structures, the spins, the orbitals that decide which states count and the relaxation that follows a capture are VASP's. So are r²SCAN's own gap and band edges above.", "At a charge of −1, it has 1 Si at 1.65 Å, 1 Al at 1.86 Å and 2 Ca at 2.28 to 2.34 Å, where O had 1 Si at 1.65 Å, 1 Al at 1.92 Å and 2 Ca at 2.32 to 2.49 Å. At a charge of 0, with one unpaired electron and 76% of the atoms' spin on one N, it has 1 Si at 1.72 Å, 1 Al at 1.96 Å and 2 Ca at 2.38 to 2.47 Å, where O had 1 Si at 1.65 Å, 1 Al at 1.92 Å and 2 Ca at 2.32 to 2.49 Å. At a charge of +1, with two unpaired electrons and 71% of the atoms' spin on one N, it has 1 Si at 1.78 Å, 1 Al at 2.03 Å and 1 Ca at 2.53 Å, where O had 1 Si at 1.65 Å, 1 Al at 1.92 Å and 2 Ca at 2.32 to 2.49 Å (of which 1 Ca is now 2.71 Å away). At a charge of +2, with one unpaired electron and 70% of the atoms' spin on one N, it has 1 O at 1.41 Å, 1 Si at 1.83 Å and 1 Ca at 2.65 Å, where O had 1 Si at 1.65 Å, 1 Al at 1.92 Å and 2 Ca at 2.32 to 2.49 Å (of which 1 Ca is now 2.99 Å away and 1 Al is now 2.22 Å away), and lies 0.7 Å off the site, and one O atom has moved 0.8 Å towards the defect's site.", "At a charge of +3 it or the atoms near it can rearrange, but the best such structure that was found didn't come out stable: it has 2 O at 1.50 Å and 1 Al at 1.94 Å, where O had 1 Si at 1.65 Å, 1 Al at 1.92 Å and 2 Ca at 2.32 to 2.49 Å (of which 2 Ca are now 2.95 to 3.47 Å away and 1 Si is now 1.99 Å away), and lies 1.0 Å off the site.", "At a charge of 0 the defect can capture an electron from the conduction-band bottom, which frees 3.84 eV. The atoms then move, by 1.5 amu^½ Å in mass-weighted distance, and give 1.28 eV to phonons, so the emission peaks at 2.56 eV. Of that relaxation, 0.45 eV is the correction for the cell's size, mostly for the ions' polarisation beyond it. The motion and its forces are only those within the cell. By the forces that set off that motion, the phonons' mean energy is 82 meV. That makes the band 0.76 eV wide at half its height in the cold, and 0.80 eV at 300 K. The classical barrier to capture and the Huang–Rhys factor are too sensitive to the small forces that were left on the initial structure to be given. Any error in HSE06's gap passes into these energies. Stiff modes rule the phonons' mean energy, so a Huang–Rhys factor made from it would be a lower bound. In our tests in GaN, this method's emission peaks were 0.15 to 0.9 eV too low.", "N₂ and O₂ are taken as no richer than at 1000 K and 1 bar, and all else is at 0 K. With the Fermi level near enough to the valence-band top, or less than 1.44 eV below the conduction-band bottom, its energy is below zero, so it would form until it had pushed the Fermi level back.", "The size correction reaches 2.2 eV, so the energy at a charge of +3 is less sure. Each charge's spin was chosen at a k-point that splits degenerate levels, and in PBEsol unless another came close there, so a higher one may be the true one. Only the nearest neighbours are listed, so longer bonds may be left out. HSE06 often makes so wide a gap too narrow, by a few tenths of an eV or, in the widest, by over 2 eV, so levels may lie further from one edge or both than is given, and one just inside the true gap may be missed. The edges' error also passes into the formation energies of charged states, and of those with a shallow or localised carrier.", "With two or more holes, this defect may have a lower structure than the search found, since the atoms around it can then bond or move in more ways than were tried. So the values that this is likeliest to change aren't given, and the others are for the structures that were found."]}, "run_times": {"this_property": ["Our DFT code, r²SCAN single point (80 atoms, 3×3×3 k-mesh): 8 s on 16 vCPUs (AMD EPYC).", "Our DFT code, HSE06 single point (80 atoms, 2×2×2 k-mesh): 2.9 min on 16 vCPUs (AMD EPYC).", "Our DFT code, r²SCAN single point with band energies (80 atoms, 3×3×3 k-mesh, bands at 4 k-points): 12 s on 16 vCPUs (AMD EPYC).", "Our DFT code, r²SCAN DFPT Γ-point phonons, permittivity and Born charges with their ground state (80 atoms, 3×3×3 k-mesh, further k-points of its own for the field's response): 9.0 min on 16 vCPUs (Intel Xeon).", "pydefect, finite-size charge corrections, 21 runs: 2 to 3 s each on 4 vCPUs (AMD EPYC), summing to 49 s.", "Our DFT code, r²SCAN single point, 6 runs (80 atoms, 1 k-point): from 20 s to 64 s (spin-polarised, charged cell) on 4 vCPUs (Intel Xeon), summing to 3.9 min.", "Its runs, timed or not, include those on the perfect crystal, and any on an element, but not those behind its hull of competing phases."]}}